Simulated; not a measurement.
{"formula": "SnO2", "space_group": "P4_2/mnm", "property": "a dopant's or impurity's charge states, levels and formation energy", "of": {"defect": "interstitial Pd"}, "series": ["Guests between the atoms in SnO2 (P4_2/mnm)", "Pd between the atoms in different crystals"], "results": {"r²SCAN": {"method": {"name": "r²SCAN supercell at one k-point, searched from several starting structures in PBEsol, corrected for its size, and set against HSE06's band edges, with the energies of the states that are stable or nearly so from a larger supercell of 144 atoms", "program": "VASP 6.6.1 for the supercells and the alignment of the band edges, and our DFT code for the host's permittivities, gap in HSE06 and competing phases, with our own scripts for the search, the relaxations and the size correction", "known_error": "As it's run here, against 10 measured levels of interstitials (all in Si or Ge), this method was 0.08 eV off on average, or 7% of the gap (18% at worst), where guessing mid-gap is 27% off. Any that it didn't find in the gap (2) count as at its edge. That passed our mark. As it's run here, against 33 measured levels of 4d and 5d metals on a site (21 in Si or Ge), this method was 0.18 eV off on average, or 14% of the gap (35% at worst), and mostly too high, where guessing mid-gap is 26% off. Any that it didn't find in the gap (5) count as at its edge. That passed our mark. The tests of the method as it's run here weren't blind: the calculation, and our rules for which values count, were refined after results on those cases had been seen, though nothing was fitted to them. Formation energies were checked only for 8 interstitial 3d metals in Si, and were 0.43 eV (16%) from measured ones on average, and mostly too low.", "formation_energies": "They are VASP's, all lowered by 0.15 eV, which is our DFT code's difference from it on single points at a charge of +2, each with its own elements. That is because VASP's PAW files here are lighter."}, "values": {"host_band_gap_in_HSE06_eV": 2.85, "stable_charges": [4, 3, 2, 1, 0], "further_charges_may_be_stable": true, "transition_levels": [{"charges": "+4/+3", "above_valence_band_eV": 0.7, "below_conduction_band_eV": 2.15}, {"charges": "+3/+2", "above_valence_band_eV": 1.41, "below_conduction_band_eV": 1.44}, {"charges": "+2/+1", "above_valence_band_eV": 2.36, "below_conduction_band_eV": 0.49}, {"charges": "+1/0", "above_valence_band_eV": null, "below_conduction_band_eV": null}], "formation_energy_with_fermi_level_at_valence_band_top_eV": {"+4": -2.49, "+3": -1.78, "+2": -0.37, "+1": 1.99, "0": null}, "formation_energy_with_fermi_level_in_mid_gap_eV": 2.48, "growth_for_these_energies": {"favours_the_defect": "most", "chemical_potentials_from_elements_at_0_K_eV": {"Pd": 0.0}, "in_equilibrium_with": ["elemental Pd"]}, "unpaired_electrons": {"+4": 0, "+3": 1, "+2": 0, "+1": 1}, "capture_of_a_carrier": {"charge_before": 3, "captures": "electron", "zero_phonon_line_eV": 1.44, "relaxation_energy_eV": 1.13, "mean_phonon_energy_meV": 47, "huang_rhys_factor": 23.8, "classical_barrier_to_nonradiative_capture_eV": 0.02, "emission_peak_if_radiative_eV": null, "emission_width_at_300_K_eV": null}}, "bader_charges": {"method": "Bader's partition of r²SCAN's density in our DFT code, on VASP's structures and spins, in units of e. They are usually much smaller than formal charges.", "by_the_cell's_charge": {"+4": {"guest": 1.4, "nearest_neighbours": [{"element": "O", "count": 6, "mean_charge": -1.12, "in_the_perfect_crystal": -1.31}]}, "+3": {"guest": 1.14, "nearest_neighbours": [{"element": "O", "count": 6, "mean_charge": -1.18, "in_the_perfect_crystal": -1.31}]}, "+2": {"guest": 0.79, "nearest_neighbours": [{"element": "O", "count": 4, "mean_charge": -1.19, "in_the_perfect_crystal": -1.31}]}, "+1": {"guest": 0.45, "nearest_neighbours": [{"element": "O", "count": 4, "mean_charge": -1.24, "in_the_perfect_crystal": -1.31}]}}}, "second_code": {"method": "Our DFT code repeated the stable states in r²SCAN as single points on VASP's structures and spins, with its own PAW files and its own energies of the elements. It then searched each for a lower electronic state, with the spin free and the atoms held. The structures, the band edges, any change in a larger supercell and any hydrogen-like estimate are taken from the first calculation, so those aren't checked.", "levels_above_valence_band": {"(+4/+3)": {"VASP_eV": 0.7, "dft_eV": 0.76, "difference_as_percent_of_the_gap": 2.1}, "(+3/+2)": {"VASP_eV": 1.41, "dft_eV": 1.45, "difference_as_percent_of_the_gap": 1.4}, "(+2/+1)": {"VASP_eV": 2.36, "dft_eV": 2.37, "difference_as_percent_of_the_gap": 0.4}}, "formation_energy_from_the_elements_in_mid_gap": {"VASP_eV": 2.63, "dft_eV": 2.48, "difference_as_percent": -5.7}, "search_by_charge": {"+4": "It found no state more than 0.05 eV lower.", "+3": "It found no state more than 0.05 eV lower.", "+2": "It found no state more than 0.05 eV lower.", "+1": "It found no state more than 0.05 eV lower."}}, "g0w0": {"method": "Our DFT code ran G₀W₀ from r²SCAN, without spin–orbit coupling, on the host's own cell, with a k-mesh of 5×3×3, and on the defect's closed shells, with the supercell's 72 sites and one k-point. A closed shell's quasiparticle gives the level with the atoms held, and our own code corrects that for the cell's size, taking its charge as a point. VASP's energy of the relaxation that follows is added where an electron leaves, and subtracted where one arrives. A level that takes several electrons at once is the mean of its steps. These levels weren't converged in the cell's size or checked against measurements, and a d or f level can depend strongly on the functional from which G₀W₀ starts.", "host's_gap_eV": 3.28, "levels": {"(+4/+3)": {"r²SCAN's_level_as_percent_of_HSE06's_gap": 25, "G₀W₀'s_level_above_its_valence_band_eV": 0.64, "as_percent_of_its_gap": 19, "steps": [{"from_charge": 4, "to_charge": 3, "G₀W₀'s_level_with_the_atoms_held_eV": 1.67, "r²SCAN's_relaxation_energy_eV": 1.09, "change_in_a_larger_supercell_eV": 0.05}]}, "(+3/+2)": {"r²SCAN's_level_as_percent_of_HSE06's_gap": 50, "G₀W₀'s_level_above_its_valence_band_eV": 1.43, "as_percent_of_its_gap": 44, "steps": [{"from_charge": 2, "to_charge": 3, "G₀W₀'s_level_with_the_atoms_held_eV": 0.33, "r²SCAN's_relaxation_energy_eV": 1.1}]}, "(+2/+1)": {"r²SCAN's_level_as_percent_of_HSE06's_gap": 83, "G₀W₀'s_level_above_its_valence_band_eV": 2.54, "as_percent_of_its_gap": 77, "steps": [{"from_charge": 2, "to_charge": 1, "G₀W₀'s_level_with_the_atoms_held_eV": 3.28, "r²SCAN's_relaxation_energy_eV": 0.72, "change_in_a_larger_supercell_eV": -0.02}]}}}}, "HSE06": {"method": {"name": "HSE06 supercell at one k-point, with the atoms relaxed from where r²SCAN left them after a search in PBEsol, and corrected for its size, with r²SCAN's changes of energy in a larger supercell of 144 atoms", "program": "Our DFT code, after the semilocal runs in VASP 6.6.1, with our own scripts for the search, the relaxations and the size correction", "known_error": "As it's run here, against 9 measured levels of interstitials (all in Si or Ge), this method was 0.13 eV off on average, or 12% of the gap (28% at worst), where guessing mid-gap is 26% off. Any that it didn't find in the gap (2) count as at its edge. That missed our pass mark, since it lacked over a fifth of the levels. It gave no value for 1 more. As it's run here, against 33 measured levels of 4d and 5d metals on a site (21 in Si or Ge), this method was 0.12 eV off on average, or 10% of the gap (32% at worst), and mostly too high, where guessing mid-gap is 26% off. Any that it didn't find in the gap (6) count as at its edge. That passed our mark. The tests of the method as it's run here weren't blind: the calculation, and our rules for which values count, were refined after results on those cases had been seen, though nothing was fitted to them."}, "values": {"host_band_gap_eV": 2.86, "stable_charges": [4, 3, 2, 1, 0], "further_charges_may_be_stable": true, "transition_levels": [{"charges": "+4/+3", "above_valence_band_eV": 0.6, "below_conduction_band_eV": 2.26}, {"charges": "+3/+2", "above_valence_band_eV": 1.19, "below_conduction_band_eV": 1.67}, {"charges": "+2/+1", "above_valence_band_eV": 2.33, "below_conduction_band_eV": 0.53}, {"charges": "+1/0", "above_valence_band_eV": null, "below_conduction_band_eV": null}], "capture_of_a_carrier": {"charge_before": 3, "captures": "electron", "zero_phonon_line_eV": 1.67, "relaxation_energy_eV": 1.28, "mean_phonon_energy_meV": 59, "huang_rhys_factor": 21.6, "classical_barrier_to_nonradiative_capture_eV": 0.03, "emission_peak_if_radiative_eV": null, "emission_width_at_300_K_eV": null}}}, "DD-RSH-CAM": {"method": {"name": "DD-RSH-CAM supercell at one k-point, with the atoms relaxed from where r²SCAN left them after a search in PBEsol, and corrected for its size, with r²SCAN's changes of energy in a larger supercell of 144 atoms", "program": "Our DFT code, after the semilocal runs in VASP 6.6.1, with our own scripts for the search, the relaxations and the size correction", "known_error": "As it's run here, against 9 measured levels of interstitials (all in Si or Ge), this method was 0.23 eV off on average, or 20% of the gap (54% at worst), and mostly too high, where guessing mid-gap is 26% off. Any that it didn't find in the gap (2) count as at its edge. That missed our pass mark, since it lacked over a fifth of the levels. It gave no value for 1 more. As it's run here, against 31 measured levels of 4d and 5d metals on a site (21 in Si or Ge), this method was 0.17 eV off on average, or 13% of the gap (32% at worst), and mostly too high, where guessing mid-gap is 25% off. Any that it didn't find in the gap (6) count as at its edge. That passed our mark. It gave no value for 2 more. The tests of the method as it's run here weren't blind: the calculation, and our rules for which values count, were refined after results on those cases had been seen, though nothing was fitted to them."}, "values": {"host_band_gap_eV": 4.14, "stable_charges": [4, 3, 2, 1, 0], "further_charges_may_be_stable": true, "transition_levels": [{"charges": "+4/+3", "above_valence_band_eV": 1.36, "below_conduction_band_eV": 2.78}, {"charges": "+3/+2", "above_valence_band_eV": 2.11, "below_conduction_band_eV": 2.03}, {"charges": "+2/+1", "above_valence_band_eV": 3.16, "below_conduction_band_eV": 0.98}, {"charges": "+1/0", "above_valence_band_eV": null, "below_conduction_band_eV": null}], "capture_of_a_carrier": {"charge_before": 2, "captures": "hole", "zero_phonon_line_eV": 2.11, "relaxation_energy_eV": 1.29, "mean_phonon_energy_meV": 53, "huang_rhys_factor": 24.5, "classical_barrier_to_nonradiative_capture_eV": 0.13, "emission_peak_if_radiative_eV": 0.83, "emission_width_at_300_K_eV": 0.7}}}}, "agreement": "The functionals r²SCAN, HSE06 and DD-RSH-CAM agree that this defect can turn positive (a donor level), and that it is stable at a charge of +4, +3, +2, +1 and 0. A level counts here however deep it is, and needn't dope the crystal. Further charges may be stable in each. Of the levels that can be compared, (+4/+3) differs most: r²SCAN, HSE06 and DD-RSH-CAM put it 25%, 21% and 33% of the way up their gaps, and differ by 12% of the gap. Levels that aren't settled in r²SCAN, HSE06 and DD-RSH-CAM are left out of this comparison, and may differ more. These results aren't independent: the hybrids start from r²SCAN's structures and spins, or from each other's, and try no other charge, and r²SCAN takes HSE06's band edges.", "formation_energy_from_the_elements_in_mid_gap": {"about": "The guest comes from its element at 0 K, and any atom that it replaces returns to its own, so no compound limits their chemical potentials. The Fermi level is in the middle of HSE06's gap, and each method has its own lowest charge there. The elements have r²SCAN's structures and magnetic orders in each method, but for weak moments and moves worth under 0.05 eV, and any change that r²SCAN found in a larger supercell is added in each. Unless it's noted otherwise, the r²SCAN and rev-vdW-DF2 values are VASP's, shifted by our DFT code's difference from it on single points in r²SCAN. The HSE06 value comes from the same code and supercells as its levels, with no dispersion forces. The rev-vdW-DF2 value comes from single points in VASP on r²SCAN's structures and spins, at each charge within 0.5 eV of the lowest in r²SCAN. HSE06's and rev-vdW-DF2's formation energies haven't been checked against measurements. HSE06's value rests on elemental Pd, and a hybrid is poorly suited to a metal with partly filled d bands.", "r²SCAN": {"program": "VASP, shifted towards our DFT code", "charge": 2, "energy_eV": 2.48}, "HSE06": {"program": "our DFT code", "charge": 2, "energy_eV": 2.28, "by_charge_with_fermi_level_at_valence_band_top_eV": {"+4": -2.38, "+3": -1.78, "+2": -0.58, "+1": 1.75}}, "rev-vdW-DF2": {"program": "VASP, shifted towards our DFT code", "charge": 2, "energy_eV": 2.46}, "agreement": {"on_the_sign": "they agree", "spread_eV": 0.2, "spread_as_percent_of_the_mean_size": 8}}, "explaining_quantities": {"about": "These are for the first supercell, and the charges that came out stable, except those whose energy is only an estimate. Each functional relaxes from the last one's structure, and stops once it's predicted to gain under 8 meV more (16 in r²SCAN, after its first step), so distances may be a few hundredths of an Å off its own minimum, or still the last one's. One k-point can split bonds that should be equal, by as much as 6% for a soft centre in a narrow gap, and so a splitting of that size doesn't show a real distortion. A guest's move off its site may be false too. Orbitals are Kohn–Sham ones at the supercell's one k-point, which misses the band edges, and count from that functional's own valence-band top with no correction for the cell's charge, so they aren't transition levels. The nearest atoms needn't all be bonded.", "host_band_edges_on_r²SCAN's_structure_with_the_mean_potentials_aligned": {"r²SCAN": {"valence_band_top_eV": 0.0, "conduction_band_bottom_eV": 1.8}, "HSE06": {"valence_band_top_eV": -0.92, "conduction_band_bottom_eV": 1.93}}, "host_static_permittivity_in_r²SCAN_principal_values": [9.6, 12.0, 12.0], "r²SCAN": {"moments_and_shares": "within VASP's atomic spheres", "by_charge": {"+4": {"nearest_atoms_Å": {"O": [1.95, 1.95, 2.03, 2.03, 2.03, 2.03]}, "largest_move_of_a_host_atom_Å": 0.39, "the_cell's_moment_μB": 0, "highest_filled_orbital": {"eV": -0.34, "percent_on_the_guest": 0}, "lowest_empty_orbital": {"eV": 1.14, "percent_on_the_guest": 51}}, "+3": {"nearest_atoms_Å": {"O": [1.95, 1.95, 2.15, 2.15, 2.2, 2.21]}, "largest_move_of_a_host_atom_Å": 0.34, "the_cell's_moment_μB": 1, "moment_on_the_guest_μB": 0.57, "highest_filled_orbital": {"eV": 0.3, "percent_on_the_guest": 49}, "lowest_empty_orbital": {"eV": 1.53, "percent_on_the_guest": 60}}, "+2": {"nearest_atoms_Å": {"O": [1.97, 1.97, 2.12, 2.12]}, "largest_move_of_a_host_atom_Å": 0.28, "the_cell's_moment_μB": 0, "highest_filled_orbital": {"eV": 0.88, "percent_on_the_guest": 60}, "lowest_empty_orbital": {"eV": 2.23, "percent_on_the_guest": 38}}, "+1": {"nearest_atoms_Å": {"O": [2.04, 2.04, 2.33, 2.33, 2.53, 2.53]}, "largest_move_of_a_host_atom_Å": 0.32, "the_cell's_moment_μB": 1, "moment_on_the_guest_μB": 0.62, "highest_filled_orbital": {"eV": 1.59, "percent_on_the_guest": 54}, "lowest_empty_orbital": {"eV": 2.43, "percent_on_the_guest": 24}}}}, "HSE06": {"moments_and_shares": "Hirshfeld's and Voronoi's, in our DFT code", "by_charge": {"+4": {"nearest_atoms_Å": {"O": [1.93, 1.93, 2.01, 2.01, 2.01, 2.01]}, "largest_move_of_a_host_atom_Å": 0.38, "the_cell's_moment_μB": 0, "highest_filled_orbital": {"eV": -0.33, "percent_on_the_guest": 0}, "lowest_empty_orbital": {"eV": 2.75, "percent_on_the_guest": 44}}, "+3": {"nearest_atoms_Å": {"O": [1.93, 1.93, 2.13, 2.13, 2.19, 2.19]}, "largest_move_of_a_host_atom_Å": 0.34, "the_cell's_moment_μB": 1, "moment_on_the_guest_μB": 0.58, "highest_filled_orbital": {"eV": 0.4, "percent_on_the_guest": 37}, "lowest_empty_orbital": {"eV": 3.05, "percent_on_the_guest": 54}}, "+2": {"nearest_atoms_Å": {"O": [1.94, 1.94, 2.11, 2.11]}, "largest_move_of_a_host_atom_Å": 0.29, "the_cell's_moment_μB": 0, "highest_filled_orbital": {"eV": 1.01, "percent_on_the_guest": 49}, "lowest_empty_orbital": {"eV": 3.57, "percent_on_the_guest": 11}}, "+1": {"nearest_atoms_Å": {"O": [2.04, 2.04, 2.36, 2.36, 2.49, 2.5]}, "largest_move_of_a_host_atom_Å": 0.31, "the_cell's_moment_μB": 1, "moment_on_the_guest_μB": 0.65, "highest_filled_orbital": {"eV": 1.84, "percent_on_the_guest": 47}, "lowest_empty_orbital": {"eV": 3.64, "percent_on_the_guest": 8}}}}, "DD-RSH-CAM": {"moments_and_shares": "Hirshfeld's and Voronoi's, in our DFT code", "by_charge": {"+4": {"nearest_atoms_Å": {"O": [1.91, 1.92, 1.99, 1.99, 1.99, 1.99]}, "largest_move_of_a_host_atom_Å": 0.36, "the_cell's_moment_μB": 0, "highest_filled_orbital": {"eV": -0.33, "percent_on_the_guest": 0}, "lowest_empty_orbital": {"eV": 4.46, "percent_on_the_guest": 43}}, "+3": {"nearest_atoms_Å": {"O": [1.91, 1.91, 2.12, 2.12, 2.18, 2.18]}, "largest_move_of_a_host_atom_Å": 0.33, "the_cell's_moment_μB": 1, "moment_on_the_guest_μB": 0.63, "highest_filled_orbital": {"eV": 0.28, "percent_on_the_guest": 32}, "lowest_empty_orbital": {"eV": 4.61, "percent_on_the_guest": 25}}, "+2": {"nearest_atoms_Å": {"O": [1.93, 1.93, 2.11, 2.11]}, "largest_move_of_a_host_atom_Å": 0.28, "the_cell's_moment_μB": 0, "highest_filled_orbital": {"eV": 0.96, "percent_on_the_guest": 46}, "lowest_empty_orbital": {"eV": 4.92, "percent_on_the_guest": 7}}, "+1": {"nearest_atoms_Å": {"O": [2.03, 2.03, 2.36, 2.36, 2.47, 2.47]}, "largest_move_of_a_host_atom_Å": 0.31, "the_cell's_moment_μB": 1, "moment_on_the_guest_μB": 0.72, "highest_filled_orbital": {"eV": 1.87, "percent_on_the_guest": 45}, "lowest_empty_orbital": {"eV": 5.02, "percent_on_the_guest": 4}}}}}, "structure": {"host": {"relaxed_in": "r²SCAN", "relaxed_by": "our DFT code", "cell": {"a": 4.759, "c": 3.201}, "sites": [["Sn", "2a", 0, 0, 0], ["O", "4f", 0.3059, 0.3059, 0]], "starting_structure": "a measured one from the Crystallography Open Database"}, "defect_in_r²SCAN": {"supercell_vectors_Å": [[9.519, 0.0, 0.0], [0.0, 9.519, 0.0], [0.0, 0.0, 9.603]], "the_16_nearest_atoms_from_the_guest_by_charge_Å": {"+4": [["O", -1.08, 1.62, 0.0], ["O", 1.08, -1.62, 0.0], ["O", 1.29, 0.79, -1.36], ["O", -1.28, -0.79, 1.36], ["O", -1.29, -0.79, -1.36], ["O", 1.29, 0.79, 1.36], ["Sn", -2.75, 0.1, 0.0], ["Sn", 2.76, -0.11, 0.0], ["Sn", 0.02, 2.56, -1.64], ["Sn", -0.01, -2.56, -1.64], ["Sn", -0.01, -2.56, 1.65], ["Sn", 0.02, 2.56, 1.65], ["O", -0.95, -3.3, 0.0], ["O", 0.95, 3.3, 0.0], ["O", -0.89, 1.48, -3.15], ["O", 0.89, -1.48, -3.15]], "+3": [["O", -1.08, 1.63, 0.0], ["O", 1.08, -1.63, 0.0], ["O", -1.36, -0.84, -1.44], ["O", 1.36, 0.84, 1.44], ["O", -1.4, -0.87, 1.47], ["O", 1.4, 0.87, -1.47], ["Sn", 2.72, -0.06, -0.01], ["Sn", -2.72, 0.06, 0.01], ["Sn", 0.03, 2.53, -1.65], ["Sn", 0.02, 2.53, 1.64], ["Sn", -0.03, -2.53, 1.65], ["Sn", -0.02, -2.54, -1.65], ["O", -0.94, -3.31, 0.0], ["O", 0.94, 3.31, 0.0], ["O", -0.9, 1.47, 3.15], ["O", 0.9, -1.47, 3.15]], "+2": [["O", 1.09, -1.64, 0.0], ["O", -1.08, 1.65, 0.01], ["O", -1.32, -0.85, -1.42], ["O", 1.32, 0.84, 1.43], ["O", 1.62, 1.04, -1.62], ["O", -1.61, -1.05, 1.64], ["Sn", -2.64, 0.01, 0.08], ["Sn", 2.65, -0.02, -0.06], ["Sn", 0.07, 2.49, -1.64], ["Sn", -0.06, -2.49, 1.65], ["Sn", 0.02, -2.53, -1.63], ["Sn", -0.01, 2.52, 1.65], ["O", -0.93, -3.31, 0.0], ["O", 0.94, 3.32, 0.02], ["O", -0.88, 1.45, -3.14], ["O", 0.92, -1.45, -3.15]], "+1": [["O", 1.13, -1.7, -0.01], ["O", -1.13, 1.7, 0.01], ["O", 1.46, 0.95, 1.55], ["O", -1.46, -0.95, -1.55], ["O", -1.61, -1.06, 1.63], ["O", 1.61, 1.06, -1.64], ["Sn", 2.59, 0.0, -0.04], ["Sn", -2.59, 0.01, 0.03], ["Sn", -0.04, -2.46, 1.62], ["Sn", 0.04, 2.46, -1.63], ["Sn", 0.0, 2.49, 1.63], ["Sn", 0.0, -2.49, -1.64], ["O", -0.94, -3.32, -0.01], ["O", 0.94, 3.32, 0.0], ["O", 0.9, -1.44, 3.16], ["O", -0.9, 1.45, -3.16]]}}}, "notes": {"on all the methods": ["Charges from +4 to 0 were calculated, in a supercell of 72 atoms whose images lie 9.5 Å apart. There, at one mean-value k-point, away from Γ, VASP relaxed 83 defect structures with PBEsol, and then, with r²SCAN, the best at each charge that the defect held. A relaxation stops, often at its first step in the second functional, once it is predicted to gain under 4 meV more in the first or 8 meV in the second (16 after its first step), and that gain is counted. One that runs out of steps may have up to 50 meV left. The size correction (after Kumagai and Oba) uses a static permittivity of 9.6 to 12.0 by axis. Of the structures in PBEsol, 52 began from random places, at charges of +4, +3, +2, +1 and 0, and one of these came to no usable end. Where PBEsol left other forms near the best there, the lowest few were relaxed in r²SCAN too. Last, seven in PBEsol began from the best structure of a nearby charge. That stage, with its finds carried to nearby charges, lowered the first supercell's own state by 0.06 eV at 0.", "No charge more positive than +4 was calculated, though it may reach one, so a level may be missing, and the formation energy too high.", "Only its likeliest places and some random ones were calculated, so a lower one may have been missed.", "A guest that takes a host atom's site, and leaves that atom between the others, can count as this defect too, but the search often misses such forms. The values aren't compared with those of the two as separate defects, which may cost less.", "Only the nearest neighbours are listed, so longer bonds may be left out.", "Every value leaves out spin–orbit coupling, which in r²SCAN hardly changes the host's gap.", "The host was relaxed with its symmetry kept. On a coarser k-mesh that both codes took, VASP's gap with the supercell's PAW files differs from our DFT code's in HSE06 by −0.016 eV (−0.5%), and in DD-RSH-CAM by −0.038 eV (−0.9%).", "DD-RSH-CAM's share of exact exchange comes from the electronic permittivity in r²SCAN, and wasn't made self-consistent. Fitted to the screening in the random-phase approximation on r²SCAN's bands, its inverse range is 1.46 Å⁻¹.", "The search can still miss a lower structure. In 91 settled defects of a random sample, twelve further random starting structures at each charge that they held lowered the least energy at some Fermi level by over 0.1 eV in 11, in r²SCAN's first supercell. The median of those falls was 0.4 eV (17% of the gap), and the largest 1.9 eV. Counting unstable charges too, 27 of 424 states fell by over 0.1 eV. This record's values include no such further random structures.", "At a charge of 0, the stage with random starts replaced the search's earlier state, for a gain of under 0.5 eV. That earlier state didn't go on to any larger supercell or hybrid, where it could be the lower. ", "To scale any error here, 0.1 eV is 3.5% of this crystal's gap in HSE06. The tests and other runs of ours that the methods' notes cite mostly used earlier builds of the programs."], "on r²SCAN": ["Aligned by the mean electrostatic potential, HSE06's valence-band top lies 0.92 eV below r²SCAN's, and its conduction-band bottom 0.13 eV above r²SCAN's, whose gap is 1.80 eV with the supercell's settings. Unless it is said below, a deep level stays put while those edges move, so its depth changes by that edge's shift.", "With r²SCAN, VASP also relaxed the states that are stable or nearly so in a larger supercell, of 144 atoms whose images lie 13.5 Å apart, and corrected them likewise. That changed their energies by 0.00 eV at +4, +0.05 eV at +3, +0.04 eV at +2, +0.02 eV at +1 and +0.04 eV at 0. The results include those changes, while the structures and the relaxation that follows a capture are the first cell's. Any other charge takes the change of the nearest one that was repeated. Counting from the valence-band top, the first cell alone gave (+4/+3) at 0.65 eV; (+3/+2) at 1.42 eV; (+2/+1) at 2.38 eV; (+1/0) not settled.", "The level (+1/0) isn't given: a further electron may well be held like the one before it, but this method can't show how deeply. It isn't known whether the defect can turn negative.", "At a charge of +2, it has 4 O at 1.97 to 2.12 Å. At a charge of +1, with one unpaired electron and 64% of the atoms' spin on one Pd, it has 4 O at 2.04 to 2.33 Å. At a charge of +3, with one unpaired electron and 55% of the atoms' spin on one Pd, it has 6 O at 1.95 to 2.21 Å. At a charge of +4, it has 6 O at 1.95 to 2.03 Å.", "At a charge of +3 the defect can capture an electron from the conduction-band bottom, which frees 1.44 eV. The atoms then move, by 3.1 amu^½ Å in mass-weighted distance, and give 1.13 eV to phonons, so the emission peaks at 0.31 eV. Of that relaxation, 0.30 eV is the correction for the cell's size, mostly for the ions' polarisation beyond it. The motion and its forces are only those within the cell. By the forces that set off that motion, the phonons' mean energy is 47 meV, and so the Huang–Rhys factor is 24. That makes the band 0.54 eV wide at half its height in the cold, and 0.64 eV at 300 K. The two states' parabolas cross 0.02 eV up, which is the classical barrier to capture without light. Any error in HSE06's gap passes into these energies. Stiff modes rule the phonons' mean energy, so the Huang–Rhys factor is a lower bound. This isn't the light of a transition within Pd's own d or f shells, which wasn't calculated. By these energies so much of what the capture frees goes to phonons that it would hardly give light, so its peak and width are only for information. In our tests of an earlier version of this method in GaN, emission peaks were 0.15 to 0.9 eV too low, or 4 to 26% of its gap.", "Where Pd has a partly filled d or f shell, its levels are less sure, since r²SCAN misplaces such a shell.", "These further numbers aren't settled. By r²SCAN's own states, at +4, +3, +2, +1 and 0, (+1/0) lies 0.09 eV inside the conduction band.", "These numbers aren't settled, and are only for information. With the Fermi level at the valence-band top, the formation energy came out at 4.82 eV or less at a charge of 0. A bound isn't a run's energy, but that of the next charge with a weakly bound carrier added.", "With the Fermi level less than 0.62 eV above the valence-band top its energy is below zero, so it would form until it had pushed the Fermi level back.", "The size correction reaches 3.8 eV in the first supercell, so the energy at a charge of +4 and +3 is less sure. The level (+4/+3) lies inside r²SCAN's own valence band, and would leave the gap if it moved with that edge to HSE06's. HSE06 often makes so wide a gap too narrow, by a few tenths of an eV or, in the widest, by over 2 eV, so levels may lie further from one edge or both than is given, and one just inside the true gap may be missed. The edges' error also passes into the formation energies of charged states, and of those with a shallow or localised carrier.", "The chemical potentials rest on energies at 0 K in r²SCAN, by our DFT code, of the elements, the host and any competing phases, each relaxed within its symmetry and searched for lower magnetic states in small cells. Those phases were picked from lists of known and predicted crystals by earlier calculations and learned potentials' estimates, so one may have been missed. Unmeasured cells that seem to be only the host with a little of the guest weren't counted."], "on HSE06": ["Our DFT code then relaxed the perfect cell and six of the defect's structures in HSE06, on the same lattice. The perfect cell's atoms hardly moved. The valence-band top and the gap of 2.86 eV are HSE06's by our DFT code for the crystal's own cell, whose atoms were relaxed likewise, but on a k-mesh and with its symmetry kept. That widened the gap by 0.01 eV.", "At each structure's end our DFT code searched for a lower electronic state, with the net spin free. The atoms were held in that search, so it can miss a state that is lower only once they have moved. For the states that count it found none more than 0.03 eV lower.", "With r²SCAN, VASP also relaxed the states that are stable or nearly so in a larger supercell, of 144 atoms whose images lie 13.5 Å apart, and corrected them likewise. That changed their energies by 0.00 eV at +4, +0.05 eV at +3, +0.04 eV at +2, +0.02 eV at +1 and +0.04 eV at 0. HSE06 wasn't run in that cell, and its energies at those charges are given the same changes. Any other charge takes the change of the nearest one that was repeated.", "As the Fermi level rises through the gap, the defect's charge goes from +4 to +3, then +2, then +1, then 0. (+4/+3) lies 0.60 eV above the valence-band top and 2.26 eV below the conduction-band bottom. (+3/+2) lies 1.19 eV above the valence-band top and 1.67 eV below the conduction-band bottom. (+2/+1) lies 2.33 eV above the valence-band top and 0.53 eV below the conduction-band bottom. (+1/0) isn't settled: at a charge of 0, a further electron may well be held like the one before it, but this method can't show by how much. It isn't known whether the defect can turn negative.", "Counting from the valence-band top, the study from r²SCAN's energies, in HSE06's gap of 2.85 eV on r²SCAN's structure, has (+4/+3) at 0.70 eV; (+3/+2) at 1.41 eV; (+2/+1) at 2.36 eV; (+1/0) not settled.", "At a charge of +2, it has 4 O at 1.94 to 2.11 Å. At a charge of +3, with one unpaired electron and 55% of the atoms' spin on one Pd, it has 6 O at 1.93 to 2.19 Å. At a charge of +1, with one unpaired electron and 65% of the atoms' spin on one Pd, it has 4 O at 2.04 to 2.36 Å. At a charge of +4, it has 6 O at 1.93 to 2.01 Å.", "The defect's own relaxation in HSE06 gained 0.06 eV at +4, 0.03 eV at +3, 0.03 eV at +2, 0.03 eV at +1 and 0.02 eV at 0.", "At a charge of +3 the defect can capture an electron from the conduction-band bottom, which frees 1.67 eV. The atoms then move, by 3.0 amu^½ Å in mass-weighted distance, and give 1.28 eV to phonons, so the emission peaks at 0.39 eV. Of that relaxation, 0.31 eV is the correction for the cell's size, mostly for the ions' polarisation beyond it. The motion and its forces are only those within the cell. By the forces that set off that motion, the phonons' mean energy is 59 meV, and so the Huang–Rhys factor is 22. That makes the band 0.65 eV wide at half its height in the cold, and 0.72 eV at 300 K. The two states' parabolas cross 0.03 eV up, which is the classical barrier to capture without light. Any error in HSE06's gap passes into these energies. Stiff modes rule the phonons' mean energy, so the Huang–Rhys factor is a lower bound. This isn't the light of a transition within Pd's own d or f shells, which wasn't calculated. By these energies so much of what the capture frees goes to phonons that it would hardly give light, so its peak and width are only for information. This hybrid's light, as it's calculated here, wasn't checked against measurement.", "Where Pd has a partly filled d or f shell, its levels are less sure, since its starting structures and spins come from semilocal functionals, and a hybrid too can misplace such a shell.", "These further numbers aren't settled. By HSE06's own states, at +4, +3, +2, +1 and 0, (+1/0) lies 0.24 eV inside the conduction band.", "HSE06 often makes so wide a gap too narrow, by a few tenths of an eV or, in the widest, by over 2 eV, so levels may lie further from one edge or both than is given, and one just inside the true gap may be missed."], "on DD-RSH-CAM": ["Our DFT code then relaxed the perfect cell and six of the defect's structures in DD-RSH-CAM, on the same lattice. The perfect cell's atoms moved by up to 0.01 Å, which gained 0.02 eV, and the defect's structures were given the same moves beforehand. The valence-band top and the gap of 4.14 eV are DD-RSH-CAM's by our DFT code for the crystal's own cell, whose atoms were relaxed likewise, but on a k-mesh and with its symmetry kept. That widened the gap by 0.02 eV. DD-RSH-CAM's share of exact exchange falls from 100% at short range to 24% at long range, which is the inverse of the crystal's electronic permittivity, and is half way between at 0.3 Å.", "At each structure's end our DFT code searched for a lower electronic state, with the net spin free. The atoms were held in that search, so it can miss a state that is lower only once they have moved. For the states that count it found none more than 0.03 eV lower.", "With r²SCAN, VASP also relaxed the states that are stable or nearly so in a larger supercell, of 144 atoms whose images lie 13.5 Å apart, and corrected them likewise. That changed their energies by 0.00 eV at +4, +0.05 eV at +3, +0.04 eV at +2, +0.02 eV at +1 and +0.04 eV at 0. DD-RSH-CAM wasn't run in that cell, and its energies at those charges are given the same changes. Any other charge takes the change of the nearest one that was repeated.", "As the Fermi level rises through the gap, the defect's charge goes from +4 to +3, then +2, then +1, then 0. (+4/+3) lies 1.36 eV above the valence-band top and 2.78 eV below the conduction-band bottom. (+3/+2) lies 2.11 eV above the valence-band top and 2.03 eV below the conduction-band bottom. (+2/+1) lies 3.16 eV above the valence-band top and 0.98 eV below the conduction-band bottom. (+1/0) isn't settled: at a charge of 0, a further electron may well be held like the one before it, but this method can't show by how much. It isn't known whether the defect can turn negative.", "Counting from the valence-band top, the study from r²SCAN's energies, in HSE06's gap of 2.9 eV, has (+4/+3) at 0.70 eV; (+3/+2) at 1.41 eV; (+2/+1) at 2.36 eV; (+1/0) not settled. That puts (+4/+3) 2.15 eV, (+3/+2) 1.44 eV and (+2/+1) 0.49 eV below HSE06's conduction-band bottom.", "At a charge of +2, it has 4 O at 1.93 to 2.11 Å. At a charge of +3, with one unpaired electron and 57% of the atoms' spin on one Pd, it has 6 O at 1.91 to 2.18 Å. At a charge of +1, with one unpaired electron and 72% of the atoms' spin on one Pd, it has 6 O at 2.03 to 2.47 Å. At a charge of +4, it has 6 O at 1.91 to 1.99 Å.", "The defect's own relaxation in DD-RSH-CAM gained 0.18 eV at +4, 0.10 eV at +3, 0.08 eV at +2, 0.06 eV at +1 and 0.08 eV at 0.", "At a charge of +2 the defect can capture a hole from the valence-band top, which frees 2.11 eV. The atoms then move, by 2.9 amu^½ Å in mass-weighted distance, and give 1.29 eV to phonons, so the emission peaks at 0.83 eV. Of that relaxation, 0.34 eV is the correction for the cell's size, mostly for the ions' polarisation beyond it. The motion and its forces are only those within the cell. By the forces that set off that motion, the phonons' mean energy is 53 meV, and so the Huang–Rhys factor is 24. That makes the band 0.61 eV wide at half its height in the cold, and 0.70 eV at 300 K. The two states' parabolas cross 0.13 eV up, which is the classical barrier to capture without light. Any error in DD-RSH-CAM's gap passes into these energies. Stiff modes rule the phonons' mean energy, so the Huang–Rhys factor is a lower bound. This isn't the light of a transition within Pd's own d or f shells, which wasn't calculated. This hybrid's light, as it's calculated here, wasn't checked against measurement.", "Where Pd has a partly filled d or f shell, its levels are less sure, since its starting structures and spins come from semilocal functionals, and a hybrid too can misplace such a shell.", "These further numbers aren't settled. By DD-RSH-CAM's own states, at +4, +3, +2, +1 and 0, (+1/0) lies 0.22 eV inside the conduction band.", "In our tests on oxides of Zn, Cd or main-group metals, DD-RSH-CAM's gap was usually wider than the measured one, in nine of them by 0.7 eV on average. So this gap may be too wide, and levels may lie nearer one edge or both than is given."]}, "run_times": ["HSE06 single point, with a search for lower states, in our DFT code (72 atoms): 282 s on 8 vCPUs (AMD EPYC).", "HSE06 relaxation, with a search for lower states, in our DFT code (72 atoms): 135 s on 8 vCPUs (AMD EPYC).", "HSE06 band edges of the host in our DFT code (6 atoms): 7 s on 16 vCPUs (AMD EPYC).", "HSE06 relaxation of the host's own cell in our DFT code (6 atoms): 16 s on 8 vCPUs (AMD EPYC).", "HSE06 band edges of the host in our DFT code (6 atoms): 15 s on 8 vCPUs (AMD EPYC).", "HSE06 relaxation, with a search for lower states, in our DFT code, 6 runs (73 atoms): 17 to 47 s each on one H200.", "DD-RSH-CAM single point, with a search for lower states, in our DFT code (72 atoms): 334 s on 8 vCPUs (AMD EPYC).", "DD-RSH-CAM relaxation, with a search for lower states, in our DFT code (72 atoms): 217 s on 8 vCPUs (AMD EPYC).", "DD-RSH-CAM band edges of the host in our DFT code (6 atoms): 11 s on 16 vCPUs (AMD EPYC).", "DD-RSH-CAM relaxation of the host's own cell in our DFT code (6 atoms): 16 s on 8 vCPUs (AMD EPYC).", "DD-RSH-CAM band edges of the host in our DFT code (6 atoms): 15 s on 8 vCPUs (AMD EPYC).", "DD-RSH-CAM relaxation, with a search for lower states, in our DFT code, 6 runs (73 atoms): 27 to 44 s each on one H200.", "HSE06 single point, with a search for lower states, in our DFT code (73 atoms): 16 s on one H200.", "DD-RSH-CAM single point, with a search for lower states, in our DFT code (73 atoms): 36 s on one H200.", "HSE06 single point of a reference in our DFT code (1 atoms): 21 s on 8 vCPUs (AMD EPYC).", "r²SCAN single point, with a search for lower states, in our DFT code, 5 runs (72 to 73 atoms): 32 to 142 s each on 8 vCPUs (AMD EPYC).", "r²SCAN single point of a reference in our DFT code (1 atoms): 3 s on 8 vCPUs (AMD EPYC).", "G₀W₀ of the host in our DFT code (6 atoms): 6 s on 16 vCPUs (AMD EPYC).", "G₀W₀ of a doped supercell in our DFT code, 2 runs (73 atoms): 51 to 161 s each on 16 vCPUs (AMD EPYC)."]}